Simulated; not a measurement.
{"title": "the dangling bond of (*Si)₂(*SiH)Si• taking F from CH₃F, on Si(100)-(2×1), with one H on each dimer atom", "sort": "a dangling bond's halogenation", "process": "chemical etching, by neutral molecules or atoms in a vacuum, with no ions, light or solvent", "equation": "(*Si)₂(*SiH)Si• + CH₃F(g) → (*Si)₂(*SiH)SiF + CH₃(g)", "notation": "A star marks an atom that is bound to the rest of the solid, a dot a dangling bond, and (g) one molecule or atom in the gas.", "surface": "Si(100)-(2×1), with one H on each dimer atom. On the reacting Si atom, H was taken off, which leaves a dangling bond.", "molecules": ["CH₃F, fluoromethane"], "series": [{"series": "A dangling bond takes a halogen from a molecule (the surface: Si(100)-(2×1), with one H on each dimer atom; the site: 1; the atom's end groups: none; the atom's bonds to the solid: 3)", "what_changes": "the etchant", "here": "CH₃F"}, {"series": "A dangling bond takes a halogen from a molecule (the etchant: CH₃F; the atom's end groups: none; the atom's bonds to the solid: 3)", "what_changes": "the surface and its site", "here": "Si(100)-(2×1), with one H on each dimer atom; site 1; (*Si)₂(*SiH)Si"}], "method": {"slab": "The slab was cut from the bulk crystal, with 7 atomic layers and an H-capped back. The lowest 2 layers and their H are held. For this record DFT relaxed all but the 32 held atoms of the slab's 79 (Si₅₆H₂₃), in a periodic cell of 10.87 by 10.87 Å at 90° (1.18 nm²) that is 27.5 Å high. The cell's sides and the held atoms' places were set beforehand, with our DFT code, another plane-wave PAW code.", "dft": "Plane-wave PAW DFT in VASP 6.6.1, with a cutoff of 500 eV, a 2×2 mesh of k-points shifted from Γ by 0.5 and 0.5 of a step, Gaussian smearing of 0.01 eV and a dipole correction. Each gas is one molecule in a box, at the same cutoff. The PAW datasets are VASP's C_GW_new, F_GW_new, H_GW and Si, whose projectors are applied in real space on slabs. Structures were converged on r²SCAN+rVV10's own forces, to 0.03 eV/Å unless a doubt says otherwise, by our optimiser, in which a learned potential only chooses the next point. Each energy is then a single point from a fresh start, with its total moment held at a whole number. Where a closed shell on a slab had orbitals that polarise easily, or a narrow gap, a start with opposed moments was tried too, and a triplet if that won, if the gap was narrow or, in r²SCAN+rVV10, if one atom had filled and empty levels close together. A molecule with a small gap was tried at other total moments. Other methods began from r²SCAN+rVV10's moments, and on a slab kept an open shell's total. The lowest state is given, and that search can miss a lower one. The values in HSE06-D3(BJ), rev-vdW-DF2 and RPBE are such single points on r²SCAN+rVV10's structures, and not those methods' own minima or saddles. RPBE has no dispersion term, so can put a state that dispersion binds, as it does a large adsorbed molecule, far too high. Short launches in RPBE start each run, seed its spins, and print the charges of r²SCAN+rVV10's orbitals, which they then hold still. Their energies and forces, of which VASP can warn, aren't used. HSE06's exact exchange is on VASP's coarser grid (PRECFOCK = Fast), which by an estimate puts about 1% of such cases off by 0.02 to 0.05 eV, or over 10% of a small value.", "search": "Paths were searched with the potential PET-MAD (PET-MAD-S 1.6, learned from r²SCAN without spin), with D3(BJ) added. From 1 choice of reacting atoms it relaxed 112 poses with the bonds half made, tried to climb from 16 of them to saddles, and drove the bonds from 10 other starts, and found 3 paths, repeats included. 2 of the lowest paths were then tried in DFT. The record gives one that runs downhill from the gas if there is one, and otherwise the lowest, preferring those without side reactions. Each saddle has a negative curvature in DFT, and was followed down on both sides. A lower path, or another reaction altogether, may exist. Any barrier between the gas and the path's start wasn't searched for in DFT. Beside those counts, a second search from 40 new starts, with another learned potential, offered DFT no further path. The lowest product was also sought by a second search, from new starts.", "clusters": "A value “on a cluster” is the slab's in HSE06-D3(BJ), plus the named method's less HSE06-D3(BJ)'s on CH12FSi4, which is cut from each structure around the reacting atoms, with H on its 8 cut bonds. A gas is its own cluster. Those runs are PySCF's, all-electron and scalar-relativistic (X2C), with density fitting and no counterpoise correction. The functionals are in x2c-TZVPPall with added diffuse functions, and the VV10 and rVV10 terms are evaluated on densities that were converged without them. CCSD(T) is on restricted Hartree–Fock orbitals in x2c-TZVPPall, with a frozen core, and without the empty natural orbitals that MP2 and HSE06 hardly fill. MP2 adds those orbitals and the step to x2c-QZVPPall with diffuse functions, without extrapolating. Whatever the cluster leaves out, such as most of a molecule's binding by dispersion, stays the hybrid's. As a test of the cut, the change from r²SCAN+rVV10 to HSE06-D3(BJ) in the barrier differs by 0.01 eV between cluster and slab, or 1% of that value. In six steps of deposition, ωB97M-V's values on a cluster lay a mean 0.07 eV (6%) from its values on the whole slab in our DFT code, mostly binding more, and 0.19 eV (25%) for one adsorption.", "zero_point_terms": "They are harmonic, from the vibrations of 10 atoms at and around the reacting bonds, with all the others held. DFT's are from central differences of 0.03 Å, which soften the turning of an X–H, so that a free H₂'s or HF's reads up to about 200i cm⁻¹. "}, "known_errors": ["For five abstractions of H from silanes and germane by H or Br atoms in the gas, whose measured activation energies are 0.03 to 0.22 eV, r²SCAN+rVV10 and HSE06-D3(BJ) gave no barrier, and CCSD(T) on r²SCAN+rVV10's paths was 67% too low, so all missed our mark. These checks, and any counts of repeated searches, are from calculations in our DFT code, another code. The quickest 26 of 28 steps that were searched afresh in both codes had the same sort of outcome, though in one a search found only a part of the path. Their r²SCAN+rVV10 barriers and other energies differed by a mean 0.018 eV (under 2%), and by at most 0.05 eV but for two reaction energies (0.13 and 0.28 eV), whose searches probably found different products. The other 2 weren't compared.", "In a random 44 steps with a whole barrier, a harder search from another seed moved that by a mean 0.04 eV (3%), and lowered no highest saddle by over 0.05 eV, but in two it found only a barrier 0.3 or 0.5 eV (5 or 48%) higher. Of eight with a partial or stray path, it lowered one by 1.05 eV (75% of those barriers' mean). Of 11 with no barrier, it gave a saddle in one. ", "Energies are electronic ones, extrapolated to no smearing, with no zero-point, thermal or entropy terms and no spin–orbit coupling. They hold for this slab and coverage, and the slab's size wasn't varied for this case."], "doubts": ["Semilocal DFT spreads an unpaired electron too widely, which usually lowers a radical's barriers, and can remove them.", "This is the flat monohydride, whereas a wafer that was last cleaned in HF is rougher and richer in H."], "reacting_bonds": {"mechanism_searched": "The reacting Si atom takes F from the molecule, whose rest leaves as a radical. Its taking H instead wasn't searched, and may be easier.", "site_and_mechanism": "directly", "bonds_to_form": ["Si49–F84"], "bonds_to_break": ["F84–C80"]}, "outcome": "One saddle was found on the path.", "values": [{"quantity": "barrier", "definition": "The energy of the saddle less that of the adsorbed complex. The path itself starts 0.08 eV above the latter, and no barrier between those two was calculated.", "eV": {"r²SCAN+rVV10": 0.8, "CCSD(T) on a cluster": 1.12, "HSE06-D3(BJ)": 1.0, "rev-vdW-DF2": 0.66, "RPBE": 0.72, "ωB97M-V on a cluster": 1.02}, "agreement": "The slab's 3 methods with dispersion span 0.34 eV, or 42% of r²SCAN+rVV10's value.", "zero_point_term_to_add_eV": {"r²SCAN+rVV10": -0.08}}, {"quantity": "saddle's energy from the gas", "definition": "The energy of the saddle less that of the reactants apart. It's negative where the saddle lies below the gas's level.", "eV": {"r²SCAN+rVV10": 0.57, "CCSD(T) on a cluster": 0.93, "HSE06-D3(BJ)": 0.79, "rev-vdW-DF2": 0.44, "RPBE": 0.89, "ωB97M-V on a cluster": 0.82}, "agreement": "The slab's 3 methods with dispersion agree on the sign, and span 0.35 eV, or 61% of r²SCAN+rVV10's value. RPBE, without dispersion, has the same sign as r²SCAN+rVV10.", "zero_point_term_to_add_eV": {"r²SCAN+rVV10": -0.05}}, {"quantity": "reverse barrier", "definition": "The energy of the saddle less that of the path's end.", "eV": {"r²SCAN+rVV10": 1.72, "CCSD(T) on a cluster": 2.05, "HSE06-D3(BJ)": 1.74, "rev-vdW-DF2": 1.34, "RPBE": 1.54, "ωB97M-V on a cluster": 1.9}, "agreement": "The slab's 3 methods with dispersion span 0.40 eV, or 23% of r²SCAN+rVV10's value.", "zero_point_term_to_add_eV": {"r²SCAN+rVV10": 0.11}}, {"quantity": "largest rise", "definition": "Each method's own largest rise from one state to a later one, between the reactants and the products, among the states that it calculated. In r²SCAN+rVV10 it's from the adsorbed complex to the saddle.", "eV": {"r²SCAN+rVV10": 0.8, "CCSD(T) on a cluster": 1.12, "HSE06-D3(BJ)": 1.0, "rev-vdW-DF2": 0.66, "RPBE": 0.89, "ωB97M-V on a cluster": 1.02}, "agreement": "The slab's 3 methods with dispersion span 0.34 eV, or 42% of r²SCAN+rVV10's value.", "zero_point_term_to_add_eV": {"r²SCAN+rVV10": -0.08}}, {"quantity": "adsorption energy", "definition": "The energy of the adsorbed complex less that of the reactants apart. It's negative where the gas binds, before it reacts. Only places near the reacting sites were searched.", "eV": {"r²SCAN+rVV10": -0.24, "CCSD(T) on a cluster": -0.2, "HSE06-D3(BJ)": -0.2, "rev-vdW-DF2": -0.22, "RPBE": 0.17, "ωB97M-V on a cluster": -0.2}, "agreement": "The slab's 3 methods with dispersion agree on the sign, and span 0.04 eV, or 17% of r²SCAN+rVV10's value. RPBE, without dispersion, has the opposite sign to r²SCAN+rVV10.", "zero_point_term_to_add_eV": {"r²SCAN+rVV10": 0.02}}, {"quantity": "reaction energy", "definition": "The energy of the products apart less that of the reactants apart. It's negative where the step releases energy. The surface after was relaxed from this path's end, and may not be in its lowest form.", "eV": {"r²SCAN+rVV10": -1.04, "CCSD(T) on a cluster": -0.99, "HSE06-D3(BJ)": -0.8, "rev-vdW-DF2": -0.77, "RPBE": -0.77, "ωB97M-V on a cluster": -0.95}, "agreement": "The slab's 3 methods with dispersion agree on the sign, and span 0.27 eV, or 26% of r²SCAN+rVV10's value. RPBE, without dispersion, has the same sign as r²SCAN+rVV10.", "zero_point_term_to_add_eV": {"r²SCAN+rVV10": -0.18}}, {"quantity": "reaction energy before anything leaves", "definition": "The energy of the path's end less that of the reactants apart.", "eV": {"r²SCAN+rVV10": -1.16, "CCSD(T) on a cluster": -1.12, "HSE06-D3(BJ)": -0.95, "rev-vdW-DF2": -0.91, "RPBE": -0.65, "ωB97M-V on a cluster": -1.09}, "agreement": "The slab's 3 methods with dispersion agree on the sign, and span 0.25 eV, or 22% of r²SCAN+rVV10's value. RPBE, without dispersion, has the same sign as r²SCAN+rVV10.", "zero_point_term_to_add_eV": {"r²SCAN+rVV10": -0.17}}, {"quantity": "desorption energy of what leaves", "definition": "The energy of the products apart less that of the path's end. It includes the surface's relaxation afterwards, and no barrier to it was searched for.", "eV": {"r²SCAN+rVV10": 0.12, "CCSD(T) on a cluster": 0.13, "HSE06-D3(BJ)": 0.15, "rev-vdW-DF2": 0.14, "RPBE": -0.12, "ωB97M-V on a cluster": 0.14}, "agreement": "The slab's 3 methods with dispersion agree on the sign, and span 0.03 eV, or 25% of r²SCAN+rVV10's value. RPBE, without dispersion, has the opposite sign to r²SCAN+rVV10.", "zero_point_term_to_add_eV": {"r²SCAN+rVV10": -0.01}}], "rate_constants": {"about": "log₁₀ of rates in s⁻¹ over one saddle at one site, by harmonic transition-state theory. Each takes its method's energies, and r²SCAN+rVV10's quantum vibrations of the atoms that the zero-point terms cover, with those under 50 cm⁻¹ raised to that. The spread is that of the methods with dispersion. It isn't the whole error, since tunnelling, other paths, anharmonic motion and the other atoms' entropy are left out. None is given where a barrier is too low for the theory, or from a molecule that the method binds by under 3kT. They haven't been checked against measurements, and aren't rates of growth or etching.", "tables": [{"of": "From the gas over the saddle. It's for a free site and an ideal gas at 1 Torr, and holds while adsorbed molecules mostly desorb again. None is given where they would mostly fill the site.", "rates": [{"celsius": 25, "log10_per_second": {"r²SCAN+rVV10": -5.8, "CCSD(T) on a cluster": -12.0, "HSE06-D3(BJ)": -9.7, "rev-vdW-DF2": -3.7, "RPBE": -11.3, "ωB97M-V on a cluster": -10.1}, "spread_in_decades": 8.3}, {"celsius": 250, "log10_per_second": {"r²SCAN+rVV10": -1.6, "CCSD(T) on a cluster": -5.1, "HSE06-D3(BJ)": -3.9, "rev-vdW-DF2": -0.4, "RPBE": -4.8, "ωB97M-V on a cluster": -4.1}, "spread_in_decades": 4.7}, {"celsius": 600, "log10_per_second": {"r²SCAN+rVV10": 0.8, "CCSD(T) on a cluster": -1.3, "HSE06-D3(BJ)": -0.5, "rev-vdW-DF2": 1.6, "RPBE": -1.0, "ωB97M-V on a cluster": -0.6}, "spread_in_decades": 2.9}]}, {"of": "From the adsorbed complex over the saddle. The molecule can desorb instead, so this doesn't rank gases by how readily they react.", "rates": [{"celsius": 25, "log10_per_second": {"r²SCAN+rVV10": 0.2, "CCSD(T) on a cluster": -5.2, "HSE06-D3(BJ)": -3.1, "rev-vdW-DF2": 2.6, "RPBE": null, "ωB97M-V on a cluster": -3.5}, "spread_in_decades": 7.8}, {"celsius": 250, "log10_per_second": {"r²SCAN+rVV10": 5.6, "CCSD(T) on a cluster": 2.5, "HSE06-D3(BJ)": 3.7, "rev-vdW-DF2": 7.0, "RPBE": null, "ωB97M-V on a cluster": 3.5}, "spread_in_decades": 4.5}]}, {"of": "Backwards from the path's end over the saddle. The molecule can desorb instead, so this doesn't rank gases by how readily they react.", "rates": [{"celsius": 25, "log10_per_second": {"r²SCAN+rVV10": -19.3, "CCSD(T) on a cluster": -24.8, "HSE06-D3(BJ)": -19.7, "rev-vdW-DF2": -12.9, "RPBE": null, "ωB97M-V on a cluster": -22.4}, "spread_in_decades": 11.9}, {"celsius": 250, "log10_per_second": {"r²SCAN+rVV10": null, "CCSD(T) on a cluster": null, "HSE06-D3(BJ)": -6.5, "rev-vdW-DF2": null, "RPBE": null, "ωB97M-V on a cluster": null}}]}]}, "notes": ["A separate search over sites and conformers found no product of this equation alone that lies more than 0.05 eV below this path's."], "states": {"about": "All of these are r²SCAN+rVV10's, unless a key names another method. An atom's number is its place in the cell, and a bonded neighbour is any atom within about 1.3 times the sum of the covalent radii, which at a saddle can be a mere contact. Energies count from the surface before the step, with any arriving gas far away. An imaginary wavenumber is from DFT's curvature along a direction that the optimiser's model gave, so its size is roughly a lower limit. Stiff vibrations are the harmonic ones above 1300 cm⁻¹, of the atoms around the reacting bonds alone. An atom's moment is that within its Voronoi cell. A slab's gap and edges are those of the whole thin slab at its k-points, surface states and underside included, so they aren't the material's own. Those points omit Γ, so they can overstate even the slab's gap, and serve only to compare states. Where a molecule has no bound empty level, its LUMO is a state of its box. The dipole is the whole cell's, and is positive where its positive end is on top. Bader's charges are left out where their basins were doubtful, and on a slab with covalent bonds between like atoms, where their signs can mislead. Hirshfeld's are on another scale, and are usually several times smaller. ", "in_order": [{"state": "the surface before the step", "is": "a minimum", "stiff_vibrations_per_cm": [2159], "bonded_neighbours_Å": {"Si49": "Si48 2.34, Si41 2.34, Si52 2.40"}, "hirshfeld_charges_e": {"Si49": 0.01}, "moments_muB": {"cell": 1.0, "Si49": 0.67}, "gap_eV": {"r²SCAN+rVV10": 1.12, "HSE06-D3(BJ)": 1.47}, "band_edges_from_the_vacuum_eV": {"r²SCAN+rVV10": {"highest_filled": -5.1, "lowest_empty": -3.97}, "HSE06-D3(BJ)": {"highest_filled": -5.29, "lowest_empty": -3.82}}, "dipole_e_Å": 0.03}, {"state": "the arriving gas", "is": "a molecule of CH₃F", "lengths_Å": {"F84–C80": 1.39}, "stiff_vibrations_per_cm": [1467, 1481, 1483, 3018, 3108, 3110], "bonded_neighbours_Å": {"C80": "H83 1.09, H81 1.09, H82 1.09, F84 1.39", "F84": "C80 1.39"}, "hirshfeld_charges_e": {"C80": 0.0, "F84": -0.14}, "homo_lumo_gap_eV": {"r²SCAN+rVV10": 8.3, "HSE06-D3(BJ)": 9.04}}, {"state": "the adsorbed complex", "is": "a minimum off the path, the lowest that was found with the gas whole, which may lie at another site", "energy_eV": -0.24, "lengths_Å": {"F84–C80": 1.4, "F84–Si45": 3.14, "F84–Si48": 3.15}, "stiff_vibrations_per_cm": [1460, 1470, 1476, 2152, 3018, 3111, 3121], "bonded_neighbours_Å": {"Si45": "Si38 2.35, Si54 2.35, Si53 2.35, Si33 2.38", "Si48": "Si49 2.34, Si56 2.35, Si36 2.35, Si33 2.38", "C80": "H82 1.09, H83 1.09, H81 1.09, F84 1.40", "F84": "C80 1.40"}, "hirshfeld_charges_e": {"Si45": 0.0, "Si48": 0.0, "C80": 0.0, "F84": -0.09}, "moments_muB": {"cell": 1.0, "Si49": 0.61}, "gap_eV": {"r²SCAN+rVV10": 1.11, "HSE06-D3(BJ)": 1.46}, "dipole_e_Å": 0.31}, {"state": "the path's start", "is": "a minimum", "energy_eV": -0.16, "lengths_Å": {"Si49–F84": 3.61, "F84–C80": 1.39}}, {"state": "the saddle", "is": "a saddle", "energy_eV": 0.57, "lengths_Å": {"Si49–F84": 1.95, "F84–C80": 1.65}, "angles_deg": {"C80–F84–Si49": 135}, "imaginary_wavenumber_per_cm": 732, "stiff_vibrations_per_cm": [1418, 1419, 2146, 3088, 3237, 3261], "bonded_neighbours_Å": {"Si49": "F84 1.95, Si41 2.33, Si48 2.33, Si52 2.38", "C80": "H83 1.08, H81 1.08, H82 1.08, F84 1.65", "F84": "C80 1.65, Si49 1.95"}, "hirshfeld_charges_e": {"Si49": 0.08, "C80": 0.0, "F84": -0.1}, "moments_muB": {"cell": 1.0, "Si49": 0.31, "C80": 0.18}, "gap_eV": {"r²SCAN+rVV10": 0.35, "HSE06-D3(BJ)": 0.55}, "dipole_e_Å": 0.33}, {"state": "the path's end", "is": "a minimum", "energy_eV": -1.16, "lengths_Å": {"Si49–F84": 1.62, "F84–C80": 3.4}, "stiff_vibrations_per_cm": [1382, 1384, 2159, 3094, 3277, 3284], "bonded_neighbours_Å": {"Si49": "F84 1.62, Si41 2.35, Si48 2.36, Si52 2.41", "C80": "H83 1.08, H81 1.08, H82 1.08", "F84": "Si49 1.62"}, "hirshfeld_charges_e": {"Si49": 0.18, "C80": -0.11, "F84": -0.2}, "moments_muB": {"cell": 1.0, "C80": 0.71}, "gap_eV": {"r²SCAN+rVV10": 1.65, "HSE06-D3(BJ)": 2.08}, "dipole_e_Å": -0.05}, {"state": "the surface after the step", "is": "a minimum", "lengths_Å": {"Si49–F84": 1.62}, "stiff_vibrations_per_cm": [2159], "bonded_neighbours_Å": {"Si49": "F84 1.62, Si41 2.35, Si48 2.35, Si52 2.41", "F84": "Si49 1.62"}, "hirshfeld_charges_e": {"Si49": 0.18, "F84": -0.2}, "gap_eV": {"r²SCAN+rVV10": 1.65, "HSE06-D3(BJ)": 2.09}, "band_edges_from_the_vacuum_eV": {"r²SCAN+rVV10": {"highest_filled": -5.44, "lowest_empty": -3.79}, "HSE06-D3(BJ)": {"highest_filled": -5.7, "lowest_empty": -3.61}}, "dipole_e_Å": -0.09}, {"state": "the leaving gas", "is": "a molecule of CH₃", "stiff_vibrations_per_cm": [1394, 1396, 3105, 3289, 3291], "bonded_neighbours_Å": {"C80": "H83 1.08, H82 1.08, H81 1.08"}, "hirshfeld_charges_e": {"C80": -0.12}, "moments_muB": {"molecule": 1.0, "C80": 0.74}, "homo_lumo_gap_eV": {"r²SCAN+rVV10": 3.83, "HSE06-D3(BJ)": 4.4}}]}, "structures": {"about": "Positions in Å of the reacting groups and the atoms that hold them, with the vacuum along +z. The minima and saddles are r²SCAN+rVV10's. The slab is periodic in its plane, so two bonded atoms may be printed a cell apart.", "the path's start": "Si41 4.15 6.73 13.72; Si48 1.43 4.01 13.73; Si49 3.24 4.92 14.90; Si52 4.94 3.22 14.93; C80 -0.13 5.59 17.56; H81 -0.24 4.68 18.15; H82 -0.37 5.39 16.51; H83 -0.79 6.37 17.95; F84 1.18 6.03 17.65", "the saddle": "Si41 4.15 6.74 13.72; Si48 1.43 4.00 13.71; Si49 3.24 4.92 14.85; Si52 4.92 3.23 14.93; C80 0.95 5.55 17.17; H81 0.85 4.58 17.65; H82 0.34 5.70 16.29; H83 1.03 6.40 17.83; F84 2.47 5.47 16.55", "the path's end": "Si41 4.15 6.73 13.71; Si48 1.43 4.00 13.73; Si49 3.24 4.92 14.91; Si52 4.94 3.21 14.93; C80 -0.36 5.35 17.52; H81 -0.89 4.51 17.94; H82 0.17 5.25 16.59; H83 -0.32 6.29 18.06; F84 2.86 5.33 16.43"}, "run_times": ["search for the step's paths with the learned potential PET-MAD and D3(BJ) (84 atoms): 1,110 s on 16 vCPUs (AMD EPYC).", "starts for a second search with the learned potential PET-MAD and D3(BJ) (84 atoms): 226 s on 8 vCPUs (AMD EPYC).", "searches for saddles and their ends with a learned potential, and not DFT (84 atoms): 34 s on one shared H100.", "search for the lowest product with the learned potential PET-MAD and D3(BJ) (84 atoms): 111 s on 16 vCPUs (AMD EPYC).", "first guesses at the step's saddles with the learned potential PET-MAD and D3(BJ) (84 atoms): 260 s on 16 vCPUs (AMD EPYC).", "relaxations with a learned potential, and not DFT (80 atoms): 15 s on one shared H100.", "checks of the proposed structures with the learned potential PET-MAD and D3(BJ) (84 atoms): 31 s on 8 vCPUs (AMD EPYC).", "single points of a molecule or a capped cluster in HSE06-D3(BJ), ωB97M-V, r²SCAN+rVV10, in a triple-zeta basis, in PySCF, 7 runs (4 to 18 atoms): 17 to 285 s each on 8 vCPUs (AMD EPYC, Intel Xeon).", "CCSD(T) of a molecule or a capped cluster in a triple-zeta basis, with MP2 in a quadruple-zeta one, in PySCF, 4 runs (13 to 18 atoms): 189 to 1,167 s each on 16 vCPUs (AMD EPYC, Intel Xeon).", "CCSD(T) of a molecule or a capped cluster in a triple-zeta basis, with MP2 in a quadruple-zeta one, in PySCF, 3 runs (4 to 14 atoms): 13 to 84 s each on 8 vCPUs (AMD EPYC, Intel Xeon)."]}